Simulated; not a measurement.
{"formula": "Sr3In2P4", "space_group": "Pnnm", "property": "relaxed structure and formation energy", "method": {"name": "r²SCAN+rVV10", "program": "dft", "known_error": "On compounds with a large volume per atom in our tests, it missed measured formation enthalpies by 0.06 eV per atom and volumes by 1.7% on average. Its competing phases and elements may have used any of our builds. Put on one zero, their energies agreed within 0.13 meV per atom in nine of ten, but about one magnetic run in fifty ended in another state."}, "notes": ["A learned potential took the relaxation's first steps, and DFT finished it. No distortion of lower symmetry was looked for, except any that an order of spins or orbitals brings, so the crystal may be unstable against one.", "The hull is built from a list of measured and predicted phases of these elements, in the same method. Most of those were relaxed by a learned potential and then loosely by DFT, which in a few left the potential's cell as it was.", "A label such as Sr1 counts that element's sites, in the structure's order.", "The formation energy is relative to fcc Sr (ferromagnetic in r²SCAN+rVV10, unlike the real metal; the moments lower that metal by about 8 meV per Sr atom), fcc In and black P (measured enthalpies usually start from red P or else from white P, which lies higher)."], "caution": "Some of these results are doubtful; see the notes after them.", "structure": {"cell": {"a": 6.849, "b": 16.289, "c": 4.297}, "sites": [["Sr", "2a", 0, 0, 0], ["Sr", "4g", 0.2883, 0.1985, 0], ["In", "4g", 0.1341, 0.4146, 0], ["P", "4g", 0.2388, 0.5676, 0], ["P", "4g", 0.2453, 0.8339, 0]], "relaxed_in": "r²SCAN+rVV10", "before_relaxation": {"source": "a calculated one from the Materials Project", "space_group": "Pnnm", "cell": {"a": 6.929, "b": 16.343, "c": 4.306}, "sites": [["Sr", "2a", 0, 0, 0], ["Sr", "4g", 0.292, 0.1987, 0], ["In", "4g", 0.1328, 0.4151, 0], ["P", "4g", 0.2371, 0.5676, 0], ["P", "4g", 0.2476, 0.8347, 0]]}}, "values": {"formation_energy_eV_per_atom": -1.026, "energy_above_hull_meV_per_atom": 0, "cohesive_energy_eV_per_atom": 3.84, "band_gap_eV": 0.98, "gap_is_direct": true, "least_direct_gap_eV": 0.98, "density_g_per_cm3": 4.27, "volume_Å3_per_atom": 26.63, "magnetic_order": "none", "dimensions_of_bonding": 3, "is_polar": false, "nearest_neighbours_Å": {"In–P": 2.57, "Sr–P": 3.01}, "neighbours": {"Sr1": "6 P (4 at 3.01 and 2 at 3.18 Å) [SrP₆ octahedron]", "Sr2": "6 P (5 at 3.03 to 3.24 and 1 at 3.69 Å) and 3 In (1 at 3.68 and 2 at 3.69 Å) [SrP₆ octahedron, uneven bonds, angles 81 to 101°]", "In": "4 P (1 at 2.57, 1 at 2.59 and 2 at 2.65 Å) [InP₄ tetrahedron, angles 100 to 113°]", "P1": "2 In at 2.57 and 2.59 Å (80° apart) and 4 Sr (2 at 3.01 and 2 at 3.03 Å)", "P2": "2 In at 2.65 Å (108° apart) and 5 Sr (4 at 3.09 to 3.24 and 1 at 3.69 Å)"}, "shortest_distances_of_other_pairs_Å": {"In–In": 3.33, "Sr–In": 3.58, "Sr–Sr": 3.79}, "lowest_mixture_of_other_formulas": [{"formula": "Sr5In2P6", "space_group": "Pbam", "share_of_atoms": 0.722, "formation_energy_eV_per_atom": -1.103, "structure_is_by_analogy": true}, {"formula": "SrIn2P2", "space_group": "P6_3/mmc", "share_of_atoms": 0.278, "formation_energy_eV_per_atom": -0.781, "structure_is_from": "the Materials Project"}], "energy_above_that_mixture_meV_per_atom": -12}, "measured": ["Measured: density 4.28 g/cm³ (orthorhombic, X-ray density)."], "notes_on_the_results": {"notes": ["Through its 6 P, Sr1 shares faces with 2 Sr, edges with 2 Sr and 4 In, and corners with 10 Sr (Sr–P–Sr 125 to 143°) and 4 In. Through its 6 P, Sr2 shares a face with 1 Sr, edges with 6 Sr and 3 In, and corners with 7 Sr (Sr–P–Sr 125 to 162°) and 6 In. Through its 4 P, In shares edges with 5 Sr and 1 In, and corners with 8 Sr and 2 In (In–P–In 108°).", "Learned potentials relaxed some other structures of this formula and put them higher, and DFT didn't calculate them, so one may still be lower. The nearest is in space group C2/c, and is estimated to lie about 15 meV per atom higher.", "The relaxed crystal is itself among the listed phases, one from the Materials Project, and the Materials Project or the COD lists a sample in its space group.", "No moments survive from a start with parallel spins.", "The band gap is direct, at Γ.", "At its size, the gap in r²SCAN+rVV10 is typically 20 to 40% too narrow, by our tests, and can be under half the real one."]}, "run_times": {"relaxation_and_ground_state": ["r²SCAN+rVV10 single point (18 atoms, 24 k-points, spin-polarised): 23 s on 4 vCPUs (AMD EPYC).", "r²SCAN+rVV10 single point (18 atoms, 84 k-points): 12 s on 16 vCPUs (AMD EPYC).", "r²SCAN+rVV10 relaxation (18 atoms, 48 k-points, 5 steps): 12 s on 16 vCPUs (AMD EPYC).", "r²SCAN+rVV10 single point with band energies, 2 runs (18 atoms, 48 k-points): 9 s (bands at 11 k-points) and 14 s (bands at 72 k-points) on 16 vCPUs (AMD EPYC).", "Together these used 14 vCPU-minutes."]}}